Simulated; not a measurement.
{"formula": "BaZnOS", "space_group": "Cmcm", "property": "an insulator's quasiparticle gap, as photoemission measures it", "method": {"name": "G₀W₀, starting from the crystal as relaxed in r²SCAN", "program": "dft", "settings": {"start": "PBE"}, "as_run": ["G₀W₀ from PBE, by the DFT code, on the structure that r²SCAN relaxed in the DFT code, with the screening's full dependence on frequency and without spin–orbit coupling or phonons."], "by_quantity": ["band gap, least direct gap: G₀W₀ from PBE"], "in_general": "One step of many-body perturbation theory corrects a starting functional's band edges for screened exchange and correlation. Excitons, phonons and spin–orbit coupling, which usually lower absorption edges, are left out. Started from r²SCAN it averaged 0.1 eV above 24 simple solids' measured gaps, and started from HSE06 0.3, scattering by 0.2. From r²SCAN, shallow filled d levels left gaps too narrow, by 1.4 eV in CuCl and 0.5 in ZnO, probably partly because our basis is incomplete. The DFT code calculates the quasiparticle levels. Our own scripts extrapolate them in plane waves and k-points, interpolate the corrections onto the crystal's denser bands, and for heavy atoms may estimate spin–orbit coupling from its effect in r²SCAN.", "caveats": ["One step of GW depends on its start. From PBE it usually leaves gaps too narrow, most with shallow filled d levels, or where it more than doubles PBE's gap."]}, "notes": ["G₀W₀ from PBE, by the DFT code, on the structure that r²SCAN relaxed in the DFT code, with the screening's full dependence on frequency and without spin–orbit coupling or phonons."], "values": {"band_gap_by_G₀W₀_from_PBE_in_eV": 3.8, "least_direct_gap_by_G₀W₀_from_PBE_in_eV": 3.89, "excess_of_the_least_direct_gap_over_the_band_gap_by_G₀W₀_from_PBE_in_eV": 0.09}, "structure": {"cell": {"a": 3.954, "b": 12.904, "c": 6.124}, "sites": [["Ba", "4c", 0, 0.3926, 0.25], ["Zn", "4c", 0, 0.0971, 0.25], ["O", "4a", 0, 0, 0], ["S", "4c", 0, 0.6918, 0.25]], "relaxed_in": "r²SCAN", "starting_structure": "a measured one from the Crystallography Open Database"}, "notes_on_the_results": {"notes": ["Band gap by G₀W₀: 3.80 eV, indirect, from Γ to the zone-boundary point k = (0, 1, 0). The least direct gap is 3.89 eV, at Γ. Here k is in the reciprocal axes of the conventional cell.", "In PBE, G₀W₀'s two edge states lie 2.32 eV apart. With bare exact exchange in place of PBE's exchange and correlation they would lie 10.3 eV apart, so screening takes back 6.5 eV. The quasiparticles' weights Z are 0.76 at the top and 0.82 at the bottom.", "Convergence: 72 k-points, with the screening and the empty bands cut off at 100 eV, give an unconverged 3.47 eV. Extrapolating the mesh, from 36 and 72 points, changes that by +0.01 eV. Extrapolating the basis, by runs with harder PAW files and cutoffs of up to 260 eV on a coarser mesh, and by a remainder that is fitted to higher cutoffs in small cells, changes it by +0.31 eV. The numerical error is about ±0.08 eV, mostly from the basis."], "on_the_method": {"caveats": ["The numerical error is about ±0.08 eV, mostly from the basis."], "uncertainty_of_the_calculation": {"band gap": "0.08 eV"}}}, "run_times": {"this_calculation": ["G₀W₀@PBE quasiparticle energies with their ground state, 4 runs (8 atoms): from 31 s (6 k-points, 389 bands, 100 eV screening cutoff) to 3.3 min (6 k-points, 794 bands, 165 eV screening cutoff) on 4 vCPUs (Intel Xeon), summing to 7.6 min.", "G₀W₀@PBE quasiparticle energies with their ground state, 2 runs (8 atoms): 3.2 min (6 k-points, 1,529 bands, 260 eV screening cutoff) and 6.7 min (72 k-points, 389 bands, 100 eV screening cutoff) on 16 vCPUs.", "r²SCAN single point with band energies (8 atoms, 60 k-points, bands at 18 k-points): 5 s on 4 vCPUs (AMD EPYC).", "r²SCAN+SOC single point with band energies (8 atoms, 60 k-points, with a search for the band edges over many further k-points): 8 s on 16 vCPUs (AMD EPYC).", "Together these used 3.2 vCPU-hours."]}}